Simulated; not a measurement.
{"fragment": "Ta(CO)", "formula": "TaCO", "face": "ε-TaN(10-11)", "about": "Part of a network of reactions for the thermal atomic layer deposition of TaN on itself. The slab was cut from the crystal at rev-vdW-DF2's lattice (a = 5.210, c = 2.913 Å), and is 9.2 Å thick, with its lowest 58% of atoms held and N outermost. In rev-vdW-DF2 it had the lowest surface energy of 12 endings with the film's own formula, of 4 low-index faces that aren't polar, each in its smallest cell. In rev-vdW-DF2's tests of this slab with Cl, CO and an adatom, a finer k-mesh than the energies' moved an energy of adsorption by up to 0.02 eV (0.7%), a wider cell (where the site was the same) by 0.006 eV (0.3%), and more held layers by 0.03 eV (1.1%), where the percentages are of those energies' mean size. Vibrations are taken on a rigid slab, so by the reduced mass the stretch of a bond to one of its N, other than H's, can be a quarter or more too low. The film is taken to be this form of the crystal, though it may grow in another, or be amorphous.", "method": "Plane-wave PAW DFT. rev-vdW-DF2 made the structures and vibrations, from starts that learned potentials proposed, and r²SCAN+rVV10, optB88-vdW and RPBE are single points on those structures. optB88-vdW is close kin to rev-vdW-DF2, so their agreement shows little, and RPBE has no dispersion, so it binds large fragments too weakly. A star marks what is adsorbed. Each fragment is alone in its cell on a clean face, where a film that grows is crowded and rough. Energies are electronic, with no zero-point energy unless they say so. The slab is Ta48N48, with its lowest 56 atoms held, in a cell of 1.12 nm² by 25 Å, with a dipole correction. Its k-mesh is 2×2 shifted for structures and 3×3 shifted for energies, which are extrapolated from a Gaussian smearing of 0.2 eV. Each energy had a search for lower electronic states. rev-vdW-DF2's also tested for a magnet, and the other methods have spin only where it found one. Free molecules and solids were relaxed in rev-vdW-DF2 too, in cells and meshes of their own, and each method has one cutoff for them and the slab. Atoms count as bonded within 1.22 times the sum of their covalent radii plus 0.1 Å, and hollows of different stacking aren't told apart. Wavenumbers are with the slab held still, so by the reduced mass the stretch of a bond to one of its atoms is too low, by up to about half where that atom is much the lighter.", "search": "The learned potential PET-MAD relaxed 112 starts, which were made by docking it at random sites. It then tried 64 changes to the lowest. Another learned potential relaxed 144 more starts. DFT relaxed 6 of the proposed structures. Its state came from none of those searches' starts, but from a second search or a saddle's descent.", "known_errors": ["Against 9 binding energies of H, O and small molecules on Ru, Rh and Ir, derived from measurements, the mean absolute error was 0.33 eV (29% of the mean size) in rev-vdW-DF2, 0.49 (43%) in r²SCAN+rVV10, 0.33 (29%) in optB88-vdW and 0.29 (25%) in RPBE. In rev-vdW-DF2, all of them were too strong. RPBE's error is mostly that of NH₃ and two alkanes, which it binds too weakly or not at all. In rev-vdW-DF2, 7 differences between them of over 0.2 eV (0.61 on average) were 25% off, and 100% had the right sign. So rev-vdW-DF2 missed our pass mark (0.2 eV and 25%, with differences under 50% off and 85% right in sign). Trends between faces are barely tested. No measured case had a halogen, a precursor or a large ligand, or was on Mo or a compound.", "In all 26 whole reactions that were checked against tabulated enthalpies (of metal halides, carbonyls and RuO₄), all four methods put the way from the gaseous precursor to the film too far uphill, by a mean 1.6 to 1.9 eV a molecule (47% to 57% of the mean size). Their spread doesn't show this error, and how it's shared among the steps is unknown.", "A random 75 early fragments were searched again, about three times as hard and from another seed. In rev-vdW-DF2 that found a state over 0.1 eV lower (3% of a mean formation energy) in 6 of them, by at most 0.8 eV. The larger ones among them had had about 50 to 65 starts on PET-MAD, where later ones have 112."], "first_starts_that_became_something_else_on_PET-MAD": {"TaOC*": 1}, "formation_energy_eV": {"reaction": "Ta(solid) + CH4(g) + H2O(g) → Ta(CO)* + 3 H2(g)", "rev-vdW-DF2": 1.28, "r²SCAN+rVV10": 1.41, "optB88-vdW": 1.2, "RPBE": 2.13, "range": "0.93 eV, 62% of their mean size (0.21 eV without RPBE)", "signs": "agree"}, "in_rev-vdW-DF2": {"bonded": "Ta to 2 N and 4 Ta; C to 2 Ta; O to 2 Ta", "bonds_to_the_slab_Å": {"Ta1–N(s)": [1.97, 2.06], "Ta1–Ta(s)": [2.86, 2.9, 2.97, 3.47], "C2–Ta(s)": [2.24, 2.51], "O3–Ta(s)": [2.16, 2.27]}, "own_bonds_Å": {"Ta1–C2": 1.98, "C2–O3": 1.34}, "bader_charge_e": -0.04, "bader_charges_e": {"Ta1": 1.47, "C2": -0.37, "O3": -1.14}, "work_function_eV": {"clean": 4.28, "with_it": 4.11}, "d_band_centre_of_the_bonded_atoms_when_clean_eV": 0.98, "moment_of_the_cell_μB": 0.45, "largest_move_of_a_slab_atom_Å": 0.18, "wavenumbers_cm-1": "107 156 176 241 328 395 509 584 1159", "poses_and_their_eV_above_it_on_the_structures_mesh": [["Ta to 2 N and 4 Ta; C to 2 Ta; O to 2 Ta", 0.0], ["Ta to 2 N and 4 Ta; C to 1 Ta", 0.13], ["Ta to 2 N and 4 Ta; C to 1 Ta", 0.3], ["Ta to 2 N and 4 Ta; C to 2 Ta; O to 1 Ta", 0.44]], "structure_Å": "Ta1 0.00 0.00 0.97; C2 1.60 -1.15 0.93; O3 2.91 -1.39 0.70; Ta(s) -1.73 0.34 -1.28; Ta(s) 0.26 -2.34 -0.83; Ta(s) 0.23 2.95 -0.85; N(s) 0.34 0.90 -0.85; Ta(s) 2.46 0.33 -0.52; N(s) -1.29 -1.26 0.17; Ta(s) 3.68 -2.35 -1.21"}, "run_times": ["a search for a fragment's poses with the learned potential PET-MAD (99 atoms): 573 s on 16 vCPUs (Intel Xeon).", "relaxations with a learned potential, and not DFT (99 atoms): 20 s on one shared H100.", "rev-vdW-DF2 relaxation of a slab, 7 runs (96 to 99 atoms): 72 to 1,087 s each on 16 vCPUs (AMD EPYC, Intel Xeon).", "rev-vdW-DF2 single point on a slab, with a search for lower electronic states, 3 runs (96 to 99 atoms): 51 to 1,559 s each on 16 vCPUs (Intel Xeon).", "r²SCAN+rVV10 single point on a slab, with a search for lower electronic states, 2 runs (96 to 99 atoms): 514 to 3,165 s each on 16 vCPUs (AMD EPYC, Intel Xeon).", "optB88-vdW single point on a slab, with a search for lower electronic states, 2 runs (96 to 99 atoms): 78 to 579 s each on 16 vCPUs (AMD EPYC).", "RPBE single point on a slab, with a search for lower electronic states, 2 runs (96 to 99 atoms): 153 to 889 s each on 16 vCPUs (AMD EPYC, Intel Xeon).", "rev-vdW-DF2 force constants of an adsorbate by finite differences in the DFT code (99 atoms): 935 s on 16 vCPUs (AMD EPYC)."]}